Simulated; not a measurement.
{"material": "amorphous SiO₂/largely crystalline HfO₂ with an oxide layer of 75% Ba and 25% V", "family": "dipole layers between amorphous silica and largely crystalline hafnia", "design": {"dopant": "V", "codopant": "Ba", "share": 75}, "added_cations_1e14_per_cm2": {"Ba": 5.44, "V": 1.81}, "method": "Learned potentials made this structure. NEP89 quenched the two films, and PET-MAD relaxed them, and then, with every mass set to 25 u, melted the middle of the stack at 5000 K, held it at 3200 K for 4.5 ps, cooled it to 1400 K in 9 ps and then to 100 K, and relaxed it. r²SCAN at 500 eV (PAW, Γ point, dipole correction) then relaxed it for up to 12 steps, towards 0.12 eV/Å. Atoms tagged 0 stayed where the potentials put them, and those tagged 2 moved as one body. The undoped stacks' and crystalline oxides' values were calculated beforehand in the DFT code, with the same PAW files. A threshold shift is the vacuum step of a blank, which is the same stack with a layer of HfO₂, less this stack's.", "check_against_measurements": "This method missed its check: for six elements, differences between mean shifts were 0.32 V off, where 0.25 was allowed and predicting no change gives 0.44. That supports a large change's direction, and not its size. The other quantities are unchecked. No measured shift was compared for Ba. No measured shift was compared for V.", "limits": "There is no silicon channel, gate metal or fixed charge, and the layer was put at the interface by hand. The potentials have no explicit long-range electrostatics. PET-MAD's energies favour large dipoles more than r²SCAN's do, so it probably exaggerates differences between layers. The slab's free faces can set its gap. The melt's height is fixed by an assumed volume for each oxide, which the added thickness mostly repeats.", "note": "This is one small glass. Its step scatters from glass to glass by 0.6 to 1.2 V, depending on the layer, so only the mean of many is a prediction. A state's shares are as the DFT code divides it among the atoms, and another division would give other shares.", "zero_of_the_shifts": "The blank only adds HfO₂ to HfO₂, which should shift nothing, yet its vacuum step lies 0.26 ± 0.05 V from that of the stack with no layer, for an unknown cause. So the zero of these shifts is unsure by about that much, and those from the blank were mostly more negative than the measured ones.", "threshold_shift_of_all_cells_V": {"mean": -1.229, "standard_error": 0.091, "cells": 128, "mean_from_the_stack_with_no_layer": -0.965}, "r2SCAN": {"vacuum_step_hafnia_less_silica_eV": 0.525, "slab_gap_eV": 1.575, "highest_filled_state_shares": {"Si": 0.0, "O": 0.94, "Hf": 0.06, "Ba": 0.0, "V": 0.0}, "lowest_empty_state_shares": {"Si": 0.01, "O": 0.25, "Hf": 0.03, "Ba": 0.0, "V": 0.71}, "threshold_shift_V": -2.034, "largest_force_left_eV_per_angstrom": 0.072, "dopants": {"Ba": {"effective_coordination_number": 6.05, "oxygen_bond_angstrom": 2.725, "share_of_its_oxygens_on_Si": 0.7, "share_of_its_oxygens_on_Hf": 0.3}, "V": {"effective_coordination_number": 4.24, "oxygen_bond_angstrom": 1.764, "share_of_its_oxygens_on_Si": 0.3, "share_of_its_oxygens_on_Hf": 0.7}}, "Si_O_Si_bridges": 42, "oxygens_on_one_Si": 12, "O_O_bonds": 0}, "structure_from_the_learned_potentials": {"cell_angstrom": [10.5, 10.5, 30.0], "elements": "Si O O O O O O Si O Si O O Si O Si Si O O O O O O O Si O Si Si Si O Si O O Si O Si O O O Si Si O O O O O O Si Si O O O O O O Si Si O O O O O Si Si O O O O Si O Si O Si O Hf Hf O Hf Hf Hf O O Hf Hf O O Hf Hf O Hf O O O O O O O Hf O Hf Hf O O O Hf O O O O O O Hf O O Hf O O O Hf O O O Hf O O O Hf O Hf O O O O O O O Hf Hf O Hf Hf O O O O O Ba V O Ba Ba O O O O V O O O O Ba Ba O Ba", "tags": "0001010101010001011001101010100111000001011010011110001100101100101111101222212122212212112121222111122122112211111112222221122111212121122121111111111111111111111", "positions_angstrom": [[4.192, 7.309, 6.376], [10.113, 2.678, 7.052], [5.676, 0.878, 5.254], [4.33, 4.909, 12.517], [7.445, 2.252, 6.76], [0.935, 6.082, 13.414], [2.158, 2.069, 6.531], [5.895, 9.68, 11.313], [2.629, 6.923, 6.148], [10.338, 1.227, 11.575], [1.363, 6.406, 8.477], [0.564, 0.46, 12.813], [7.486, 5.762, 8.71], [6.693, 7.176, 8.597], [5.198, 10.013, 6.073], [8.18, 0.332, 9.847], [8.448, 8.192, 6.51], [10.207, 5.329, 10.463], [1.363, 8.71, 13.416], [10.499, 6.681, 6.109], [5.989, 3.708, 5.386], [2.977, 2.484, 11.101], [1.034, 7.503, 11.007], [3.377, 1.341, 7.326], [9.228, 9.002, 13.395], [1.363, 6.176, 6.849], [9.015, 3.225, 13.246], [5.959, 2.256, 6.136], [4.753, 10.44, 12.1], [1.162, 3.162, 7.212], [6.44, 9.789, 7.094], [8.702, 7.077, 11.751], [1.061, 6.123, 10.07], [9.144, 0.259, 11.124], [8.837, 1.728, 7.357], [5.156, 6.067, 6.017], [8.263, 9.516, 8.913], [6.666, 4.734, 7.756], [5.213, 7.354, 9.214], [1.539, 7.291, 12.622], [4.788, 8.552, 5.47], [7.62, 5.208, 10.194], [4.701, 6.176, 10.174], [4.737, 2.256, 7.236], [6.686, 0.376, 10.468], [1.644, 3.34, 8.768], [6.424, 5.077, 6.162], [4.607, 2.736, 15.814], [9.922, 3.692, 14.473], [10.12, 2.743, 12.026], [2.322, 5.311, 10.73], [8.926, 6.031, 8.027], [8.643, 1.626, 8.964], [3.774, 10.405, 6.742], [3.708, 5.865, 11.437], [8.054, 7.952, 12.982], [4.245, 7.67, 7.974], [7.83, 5.786, 5.662], [5.184, 8.703, 10.163], [1.404, 4.589, 6.526], [0.051, 10.225, 15.307], [0.091, 9.717, 13.803], [8.938, 6.659, 6.516], [8.978, 0.225, 6.744], [8.435, 4.589, 12.501], [2.813, 1.052, 8.824], [3.188, 7.229, 12.275], [2.113, 2.189, 9.828], [0.832, 1.252, 10.29], [8.801, 5.548, 11.282], [6.856, 8.794, 12.247], [8.029, 9.513, 7.302], [9.423, 9.672, 19.086], [9.578, 1.473, 24.319], [4.33, 9.306, 23.218], [0.831, 7.867, 24.743], [6.079, 1.471, 24.32], [0.884, 3.186, 19.285], [9.578, 6.722, 24.318], [0.81, 6.759, 20.793], [2.58, 8.19, 22.926], [7.828, 9.309, 23.221], [2.58, 6.719, 24.315], [4.652, 9.172, 17.314], [0.826, 5.426, 24.685], [0.829, 4.056, 23.217], [9.501, 5.54, 20.565], [7.824, 5.429, 24.692], [2.58, 0.53, 20.557], [9.516, 7.091, 19.01], [7.83, 2.621, 24.745], [4.362, 6.831, 20.785], [6.079, 2.942, 22.93], [5.074, 1.202, 15.985], [7.83, 7.87, 24.746], [4.328, 7.867, 24.744], [7.828, 4.059, 23.22], [8.012, 10.007, 16.87], [7.846, 8.188, 19.546], [6.123, 0.569, 20.632], [9.779, 4.282, 19.027], [2.579, 2.939, 22.925], [4.327, 2.618, 24.744], [4.351, 8.32, 19.317], [7.824, 0.18, 24.694], [9.567, 0.22, 22.734], [7.555, 7.089, 14.217], [10.393, 1.022, 17.607], [0.832, 2.618, 24.743], [2.575, 0.215, 22.733], [2.628, 5.772, 20.595], [7.862, 9.509, 21.149], [5.378, 3.584, 14.732], [4.466, 3.091, 19.358], [4.323, 9.58, 20.963], [2.642, 1.91, 18.95], [7.854, 4.394, 21.161], [0.83, 9.306, 23.217], [9.578, 8.194, 22.93], [6.074, 0.218, 22.734], [0.826, 0.176, 24.687], [4.329, 4.056, 23.217], [2.576, 5.465, 22.732], [5.668, 1.481, 18.69], [6.14, 7.157, 19.014], [6.079, 6.719, 24.319], [6.073, 5.468, 22.732], [6.141, 5.616, 20.59], [0.8, 9.544, 21.056], [0.982, 4.248, 21.017], [4.33, 0.176, 24.689], [4.368, 1.634, 20.868], [6.08, 8.192, 22.93], [0.43, 8.773, 17.328], [9.567, 5.469, 22.733], [6.068, 0.048, 17.356], [9.446, 0.445, 20.694], [9.579, 2.943, 22.93], [2.579, 1.47, 24.317], [0.816, 8.271, 19.416], [4.329, 5.425, 24.688], [2.658, 4.46, 18.864], [5.975, 4.324, 19.163], [7.853, 1.538, 20.527], [2.543, 5.483, 16.038], [5.333, 6.095, 14.843], [9.776, 10.088, 17.129], [6.322, 9.636, 19.191], [2.688, 9.782, 10.947], [5.693, 2.551, 12.282], [2.946, 2.746, 15.575], [0.998, 3.606, 17.114], [4.422, 3.58, 17.227], [4.211, 4.303, 21.061], [2.585, 4.121, 16.948], [2.587, 7.213, 19.028], [0.624, 1.566, 20.478], [7.848, 6.826, 20.939], [7.9, 2.127, 13.307], [10.082, 5.73, 15.856], [2.477, 0.185, 16.722], [2.505, 9.686, 19.097], [1.876, 3.658, 13.298]]}, "structure_after_r2SCAN": {"cell_angstrom": [10.5, 10.5, 30.0], "elements": "Si O O O O O O Si O Si O O Si O Si Si O O O O O O O Si O Si Si Si O Si O O Si O Si O O O Si Si O O O O O O Si Si O O O O O O Si Si O O O O O Si Si O O O O Si O Si O Si O Hf Hf O Hf Hf Hf O O Hf Hf O O Hf Hf O Hf O O O O O O O Hf O Hf Hf O O O Hf O O O O O O Hf O O Hf O O O Hf O O O Hf O O O Hf O Hf O O O O O O O Hf Hf O Hf Hf O O O O O Ba V O Ba Ba O O O O V O O O O Ba Ba O Ba", "tags": "0001010101010001011001101010100111000001011010011110001100101100101111101222212122212212112121222111122122112211111112222221122111212121122121111111111111111111111", "positions_angstrom": [[4.192, 7.309, 6.376], [10.113, 2.678, 7.052], [5.676, 0.878, 5.254], [4.387, 4.828, 12.475], [7.445, 2.252, 6.76], [1.102, 5.947, 13.378], [2.158, 2.069, 6.531], [5.925, 9.71, 11.25], [2.629, 6.923, 6.148], [10.352, 1.172, 11.522], [1.363, 6.406, 8.477], [0.618, 0.369, 12.712], [7.486, 5.762, 8.71], [6.693, 7.176, 8.597], [5.198, 10.013, 6.073], [8.176, 0.33, 9.839], [8.448, 8.192, 6.51], [10.241, 5.278, 10.432], [1.468, 8.626, 13.345], [10.499, 6.681, 6.109], [5.989, 3.708, 5.386], [2.968, 2.428, 11.084], [1.081, 7.436, 11.003], [3.377, 1.341, 7.326], [9.31, 8.948, 13.407], [1.363, 6.176, 6.849], [9.073, 3.097, 13.134], [5.959, 2.256, 6.136], [4.801, 10.444, 12.078], [1.162, 3.162, 7.212], [6.44, 9.789, 7.094], [8.77, 7.027, 11.759], [1.103, 6.071, 10.07], [9.16, 0.199, 11.08], [8.837, 1.728, 7.357], [5.156, 6.067, 6.017], [8.263, 9.516, 8.913], [6.666, 4.734, 7.756], [5.213, 7.354, 9.214], [1.637, 7.183, 12.596], [4.788, 8.552, 5.47], [7.651, 5.192, 10.186], [4.758, 6.137, 10.147], [4.737, 2.256, 7.236], [6.651, 0.421, 10.355], [1.644, 3.34, 8.768], [6.424, 5.077, 6.162], [5.13, 2.159, 15.398], [9.938, 3.438, 14.418], [10.231, 2.712, 11.927], [2.389, 5.261, 10.671], [8.926, 6.031, 8.027], [8.643, 1.626, 8.964], [3.774, 10.405, 6.742], [3.764, 5.803, 11.412], [8.081, 7.984, 12.908], [4.245, 7.67, 7.974], [7.83, 5.786, 5.662], [5.179, 8.71, 10.138], [1.404, 4.589, 6.526], [0.369, 10.159, 15.223], [0.208, 9.632, 13.73], [8.938, 6.659, 6.516], [8.978, 0.225, 6.744], [8.497, 4.514, 12.474], [2.813, 1.052, 8.824], [3.273, 7.182, 12.205], [2.088, 2.164, 9.82], [0.824, 1.188, 10.214], [8.852, 5.506, 11.278], [7.047, 8.896, 12.029], [8.029, 9.513, 7.302], [9.936, 8.944, 18.748], [10.126, 0.77, 23.883], [4.878, 8.603, 22.782], [1.379, 7.164, 24.306], [6.626, 0.768, 23.883], [1.37, 2.391, 18.878], [10.126, 6.019, 23.882], [1.345, 6.1, 20.345], [3.128, 7.487, 22.489], [8.375, 8.606, 22.785], [3.127, 6.016, 23.879], [5.161, 8.473, 16.825], [1.373, 4.724, 24.248], [1.377, 3.353, 22.78], [10.049, 4.847, 20.148], [8.372, 4.726, 24.255], [3.142, -0.166, 20.17], [10.051, 6.411, 18.538], [8.378, 1.918, 24.309], [4.885, 6.137, 20.311], [6.627, 2.239, 22.494], [5.648, 0.636, 15.555], [8.378, 7.167, 24.309], [4.876, 7.164, 24.308], [8.375, 3.356, 22.783], [8.563, 9.49, 16.588], [8.364, 7.499, 19.124], [6.677, -0.153, 20.2], [10.367, 3.664, 18.534], [3.127, 2.236, 22.488], [4.874, 1.915, 24.307], [4.88, 7.63, 18.884], [8.372, -0.523, 24.258], [10.115, -0.483, 22.298], [7.364, 7.212, 14.079], [10.801, 0.581, 17.73], [1.379, 1.915, 24.307], [3.122, -0.488, 22.297], [3.137, 5.075, 20.162], [8.371, 8.834, 20.714], [5.833, 3.206, 14.45], [4.997, 2.382, 18.965], [4.879, 8.874, 20.533], [3.159, 1.214, 18.559], [8.418, 3.703, 20.702], [1.377, 8.603, 22.781], [10.125, 7.491, 22.494], [6.622, -0.484, 22.297], [1.373, -0.526, 24.25], [4.876, 3.354, 22.78], [3.123, 4.762, 22.296], [6.157, 0.756, 18.268], [6.684, 6.433, 18.551], [6.627, 6.016, 23.882], [6.621, 4.765, 22.296], [6.681, 4.906, 20.149], [1.366, 8.854, 20.614], [1.472, 3.56, 20.582], [4.877, -0.527, 24.253], [4.924, 0.935, 20.471], [6.628, 7.489, 22.494], [0.946, 8.36, 16.94], [10.114, 4.766, 22.296], [6.56, -0.619, 16.898], [10.003, -0.207, 20.282], [10.126, 2.24, 22.494], [3.127, 0.767, 23.88], [1.381, 7.621, 18.988], [4.876, 4.722, 24.252], [3.109, 3.749, 18.456], [6.522, 3.594, 18.737], [8.394, 0.844, 20.081], [2.931, 4.811, 15.77], [5.549, 5.76, 14.92], [10.265, 9.678, 16.974], [6.832, 8.919, 18.726], [2.708, 9.767, 10.99], [5.803, 2.609, 11.957], [3.477, 2.126, 15.123], [1.52, 2.751, 16.684], [4.88, 2.89, 16.869], [4.745, 3.619, 20.621], [3.064, 3.394, 16.597], [3.108, 6.508, 18.554], [1.224, 0.892, 20.242], [8.389, 6.141, 20.501], [8.011, 1.953, 12.986], [10.448, 5.036, 16.249], [3.013, -0.431, 16.305], [3.08, 8.993, 18.678], [1.969, 3.499, 13.312]]}, "run_times": ["melt and quench of 2 cells with the learned potential PET-MAD, 64 runs (163 atoms): 2,195 to 5,053 s each on 4 vCPUs (AMD EPYC, Intel Xeon).", "r²SCAN relaxation, 128 runs (163 atoms): 127 to 901 s each on 16 vCPUs (AMD EPYC, Intel Xeon).", "HSE06 single point, 4 runs (163 atoms): 440 to 866 s each on 16 vCPUs (AMD EPYC, Intel Xeon)."]}